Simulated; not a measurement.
{"formula": "TiO2", "space_group": "P3_121", "property": "band gap under pressure", "method": {"name": "r²SCAN, from cells of slightly less and more volume with the shape and atoms relaxed, at 0 K", "program": "dft", "known_error": "In our tests of r²SCAN on nine mostly stiff crystals without moments, the gap's dE/d ln V was on average 1.0 eV from the measured one and its dE/dP 7 meV per GPa, though a soft crystal's error per GPa can be many times that."}, "notes": ["The remaining notes are on the crystal's structure and ground state.", "In a wide-gap oxide of Ti, V, Nb, Ta, Mo or W, the gap in r²SCAN is typically 0 to 15% below the measured edge of absorption, by our tests."], "caution": "Some of these results are doubtful; see the notes after them.", "values": {"gap_slope_with_pressure_meV_per_GPa": 118, "gap_slope_with_log_volume_eV": -0.93, "least_direct_gap_slope_with_log_volume_eV": -0.93, "hydrostatic_bulk_modulus_GPa": 7.9}, "measured": ["Measured on TiO2 (rutile, P42/mnm): bulk modulus 210 GPa.", "Measured on TiO2 (rutile, P42/mnm): bulk modulus 213.6 GPa (single crystal, 298 K, isothermal, ultrasonic).", "Measured on TiO2 (rutile, P42/mnm): bulk modulus 206 GPa.", "Measured on TiO2 (rutile, P42/mnm): pressure slope of the gap 11.9 meV/GPa (298 K, indirect edge, wavelength-modulated absorption)."], "structure": {"cell": {"a": 5.554, "c": 6.05}, "sites": [["Ti", "3a", 0.4653, 0, "1/3"], ["O", "6c", 0.1454, 0.7268, 0.4518]], "relaxed_in": "r²SCAN", "starting_structure": "a calculated one from the Alexandria database"}, "ground_state": {"method": "r²SCAN", "program": "dft", "energy_above_hull_meV_per_atom": 135, "band_gap_eV": 4.06, "magnetic_order": "none"}, "notes_on_the_results": {"notes": ["With 2% less and more volume (steps of 0.02 in ln V), and the shape and atoms relaxed, the pressure changes by +0.16 and −0.16 GPa, which is a bulk modulus of 7.9 GPa. Each 1% of volume changes a by 0.32% and c by 0.36%.", "The r²SCAN gap changes by +19 meV when squeezed and by −18 meV when stretched, so dE/d ln V is −0.93 eV and dE/dP is 117.9 meV per GPa.", "The gap stays direct, so the least direct gap has nearly the same slope.", "Its elastic constants give a hydrostatic bulk modulus of 7.3 GPa instead, so the modulus and any slopes are rough.", "A slope of under 1 eV in the volume is within the method's error, so even its sign is unsure.", "The remaining notes are on the crystal's structure and ground state.", "The crystal's relaxation moved far from the starting structure.", "The crystal lies 135 meV per atom above another structure of this formula, a measured one (COD 7206075) in space group I4_1/amd.", "Another structure of this formula, a measured one (COD 9001681) in space group P4_2/mnm, lies 121 meV per atom below the crystal."]}, "run_times": {"this_property": ["r²SCAN relaxation in a fixed cell, 5 runs (9 atoms, 288 k-points): from 6 s (2 steps) to 15 s (5 steps) on 16 vCPUs, summing to 54 s.", "r²SCAN single point with band energies, 3 runs (9 atoms, 4×4×4 k-mesh, bands at 44 k-points): 12 s each on 4 vCPUs (Intel Xeon), summing to 36 s.", "Together these used 17 vCPU-minutes."]}}